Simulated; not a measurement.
{"formula": "Sr2CoScPO3", "space_group": "P4/nmm", "property": "lattice thermal conductivity", "of": {"temperature_K": 300}, "method": {"name": "the phonons' Boltzmann equation with three-phonon, four-phonon and isotope scattering but none by electrons or spins, and wave-like tunnelling between branches, on forces from r²SCAN", "program": "The DFT code, phono3py 4.13 and FourPhonon 1.3, with our own scripts for the force constants", "known_error": "In our test on six metals, against the lattice's part in published calculations that have the electrons' scattering, three came within 15% and three were about 2 to 4 times too high, and four carbides and nitrides that we checked for their high values were 4 to 9 times too high."}, "notes": ["The crystal is taken as perfectly ordered, and any mixing of its elements on one kind of site, as in a solid solution, would usually lower the conductivity, and greatly if their masses differ widely.", "The conductivity is a mean over directions, for the perfect lattice as it is at 0 K, whether or not that survives to this temperature.", "The force constants were fitted to the forces in 68 randomly displaced supercells, without the long-range forces of Born charges, which need a gap.", "The forces are those of the ferromagnetic state that was calculated, at 0 K. Heat that the spins carry is left out, and so is their scattering of phonons. That scattering would lower the lattice's part, above all where the spins are disordered.", "In r²SCAN the crystal has no gap, or one of under 0.1 eV. Heat that electrons carry, which is most of a good metal's, is left out, and so is their scattering of phonons. In our test, InAs, InSb and black phosphorus, whose calculated gaps are under 0.1 eV, came within 13% of their measured conductivities. Cu, TiC and θ-TaN came within 15% of the lattice's part in published calculations that have that scattering, but W was 4 times as high. Al was about 2 to 3.5 times as high as published even without it. TiN, HfN, TaC and NbC, which were checked for their high values, were 4 to 9 times as high as published lattice parts.", "The strongest bonds set the cubic forces' share, which says little of a loosely held atom.", "The carriers' medians are weighted by the heat that each mode carries, and that of the free path needn't be the product of the other two. These medians follow whichever modes still carry the heat, so more scattering can raise them.", "The carriers' speed along a direction is only its part that way, and the figures that name no direction are of the mean.", "Branches are counted from the lowest at each wavevector.", "The phonons' mesh has 507 wavevectors, and a listed mode's share of the heat is that of all its equivalent wavevectors together. The modes nearest Γ also stand for the longer waves that the mesh misses, so their shares, and those of the lowest frequencies, depend on the mesh. The four-phonon rates are sampled at random, so the lifetime and share of a mode that is scattered mostly that way can be far off.", "Tunnelling between branches is in the conductivity, and is left out of the shares of the heat and of the medians.", "The grains' walls are taken to scatter every phonon. The values by axis within one grain have the bulk crystal's tunnelling.", "An element's sites are numbered in the order in which the structure lists them.", "The heat capacity and the diffusivity too are the vibrations' alone.", "The supercells' electrons are smeared by 0.2 eV, which weakens any anomaly that comes from the Fermi surface.", "Wavevectors q are in the reciprocal axes of the conventional cell.", "The remaining notes are on the crystal's structure and ground state.", "Without a U, r²SCAN can turn an insulating oxide or halide with moments into a metal.", "r²SCAN can give a metal moments that are too large, or that the real one lacks, and can choose the wrong order."], "caution": "Some of these results are doubtful; see the notes after them.", "structure": {"origin_choice": 2, "cell": {"a": 4, "c": 15.38}, "sites": [["Sr", "2c", 0.25, 0.25, 0.1771], ["Sr", "2c", 0.25, 0.25, 0.4117], ["Co", "2a", 0.75, 0.25, 0], ["Sc", "2c", 0.25, 0.25, 0.698], ["P", "2c", 0.25, 0.25, 0.9337], ["O", "2c", 0.25, 0.25, 0.5688], ["O", "4f", 0.75, 0.25, 0.279]], "relaxed_in": "r²SCAN", "starting_structure": "a calculated one from the Open Quantum Materials Database"}, "values": {"conductivity_W_per_m_K": 2.5, "conductivity_by_axis_W_per_m_K": {"a": 3.1, "b": 3.1, "c": 1.3}, "isotopically_pure_conductivity_W_per_m_K": 2.5, "conductivity_in_100_nm_grains_W_per_m_K": 2.2, "conductivity_by_axis_within_one_100_nm_grain_W_per_m_K": {"a": 2.8, "b": 2.8, "c": 0.97}, "frequency_below_which_heat_is_carried_in_100_nm_grains_cm-1": {"50%": 146, "90%": 407}, "percent_of_heat_by_the_lowest_three_branches_in_100_nm_grains": 28, "lattice_thermal_diffusivity_mm2_per_s": 1.1, "isochoric_heat_capacity_MJ_per_m3_K": 2.28, "heat_carriers": {"median_free_path_nm": 3.9, "median_speed_km_per_s": 3.1, "median_lifetime_ps": 1.8, "percent_of_heat_capacity_that_carries_half_the_heat": 3.5}, "heat_carriers_along_the_best_direction": {"median_speed_km_per_s": 2.4, "median_lifetime_ps": 1.3, "percent_of_heat_capacity_that_carries_half_the_heat": 2.8}, "heat_carriers_along_the_worst_direction": {"median_speed_km_per_s": 2.9, "median_lifetime_ps": 9.2, "percent_of_heat_capacity_that_carries_half_the_heat": 0.05}, "frequency_below_which_heat_is_carried_cm-1": {"50%": 115, "90%": 397}, "percent_of_heat_by_frequency_cm-1": {"0 to 50": 28, "50 to 100": 19, "100 to 150": 10, "150 to 200": 6, "200 to 250": 4, "250 to 300": 6, "300 to 350": 7, "350 to 400": 9, "400 to 450": 5, "450 to 500": 1, "over 500": 4}, "percent_of_heat_by_branch": {"1": 13, "2": 11, "3": 12, "4": 4, "5": 6, "6": 1, "7 to 48": 53}, "modes_that_carry_the_most_heat": [{"branch": 1, "at": "q = (1/13, 0, 0)", "equivalent_wavevectors": 4, "frequency_cm-1": 22, "speed_km_per_s": 3.4, "lifetime_ps": 35, "percent_of_heat": 4.4}, {"branch": 3, "at": "q = (1/13, 0, 0)", "equivalent_wavevectors": 4, "frequency_cm-1": 39, "speed_km_per_s": 5.6, "lifetime_ps": 12, "percent_of_heat": 4.2}, {"branch": 3, "at": "q = (0, 0, 1/3)", "equivalent_wavevectors": 2, "frequency_cm-1": 38, "speed_km_per_s": 5.1, "lifetime_ps": 18, "percent_of_heat": 3.2}, {"branch": 5, "at": "q = (1/13, 0, 1/3)", "equivalent_wavevectors": 8, "frequency_cm-1": 57, "speed_km_per_s": 5.0, "lifetime_ps": 4.4, "percent_of_heat": 2.3}, {"branch": 2, "at": "q = (0, 0, 1/3)", "equivalent_wavevectors": 2, "frequency_cm-1": 25, "speed_km_per_s": 3.3, "lifetime_ps": 28, "percent_of_heat": 2.1}, {"branch": 1, "at": "q = (0, 0, 1/3)", "equivalent_wavevectors": 2, "frequency_cm-1": 25, "speed_km_per_s": 3.3, "lifetime_ps": 28, "percent_of_heat": 2.1}, {"branch": 5, "at": "q = (1/13, 1/13, 1/3)", "equivalent_wavevectors": 8, "frequency_cm-1": 69, "speed_km_per_s": 4.9, "lifetime_ps": 4.9, "percent_of_heat": 2.1}, {"branch": 2, "at": "q = (1/13, 1/13, 0)", "equivalent_wavevectors": 4, "frequency_cm-1": 30, "speed_km_per_s": 3.4, "lifetime_ps": 15, "percent_of_heat": 1.6}], "heat_capacity_weighted_anharmonic_linewidth_percent_of_frequency": 6.9, "that_linewidth_without_four_phonon_scattering_percent": 3.6, "cubic_forces_at_classical_thermal_displacements_percent_of_harmonic": 16, "four_phonon_percent_of_heat_carrying_phonons_scattering": 23, "tunnelling_percent_of_conductivity": 16}, "ground_state": {"method": "r²SCAN", "program": "dft", "energy_above_hull_meV_per_atom": 0, "magnetic_order": "ferromagnetic", "kind_of_order_is_decided_in_this_method": false}, "notes_on_the_results": {"notes": ["The conductivity would be 41% higher without four-phonon scattering, and unchanged in the relaxation-time approximation.", "Our own correction for the longest sound waves, which phono3py's mesh samples poorly, gives 9% of the conductivity.", "Tunnelling isn't calculated again for the mean values without four-phonon scattering, with one isotope of each element and in grains, but is held at 0.41 W/(m K).", "By the fitted force constants, the lowest optical mode at Γ is 64 cm⁻¹, moving the atoms mostly perpendicular to c, with 75% of its kinetic energy on Sr (45% on Sr2 and 30% on Sr1), 14% on Sc and 11% on O (11% on O2); and the lowest mode of the waves that double the cell, at M, is 34 cm⁻¹, moving the atoms mostly perpendicular to c, with 67% of its kinetic energy on O (54% on O1 and 13% on O2) and 32% on Sr (31% on Sr2). Under 40 cm⁻¹ the fit can be off by tens of cm⁻¹, and can hide a weak instability.", "At 300 K its phonons are strongly damped. Heat then also shifts their frequencies, which is left out, and can change the value by a third or more.", "A separate calculation of its harmonic spectrum, by frozen waves, found no imaginary mode at its own wavevectors.", "The remaining notes are on the crystal's structure and ground state.", "The magnetic order is undecided, since the lowest states are too close to rank with confidence."]}, "run_times": {"this_property": ["Drawing of randomly displaced supercells: 1 s on 4 vCPUs (AMD EPYC).", "r²SCAN single point, 72 runs (spin-polarised): from 44 s (48 atoms, 24 k-points) to 4.8 min (80 atoms, 48 k-points) on 16 vCPUs (AMD EPYC), summing to 2.2 h.", "phono3py and FourPhonon, phonon Boltzmann transport with three-phonon scattering and randomly sampled four-phonon processes, after a fit of force constants to given forces (16 atoms, 507 three-phonon q-points): 3.9 min on 16 vCPUs (AMD EPYC).", "Together these used 37 vCPU-hours."]}}